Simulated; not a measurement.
{"formula": "CaMn2(P2O7)2", "space_group": "P1", "property": "dielectric response", "method": {"name": "r²SCAN+U (U = 1.7 eV on Mn) finite displacements for the vibrations and the Born charges, by forces and Berry phases, and HSE06 perturbation theory for the electronic permittivity, at 0 K, in its magnetic order", "program": "dft", "known_error": "In our tests of this method on magnetic insulators in which HSE06 gave a value, most of them with a U, the electronic permittivity was typically 5% from the measured one (12 crystals, whose mean errors reached 10%), and the static one typically 7% (15, many measured at room temperature, whose mean errors reached 21%)."}, "notes": ["Perturbation theory here doesn't take r²SCAN with spin, so the electronic permittivity is HSE06's, on the same structure.", "The indices and the reflectance, at normal incidence, hold well below the gap and above the vibrations, and the polarisability is by Clausius and Mossotti's relation. A single permittivity is a mean over directions, and the single index and the reflectance follow from the mean electronic permittivity. The principal indices are listed lowest first, and the birefringence is their spread.", "Tensors have x along a and y in the plane of a and b, and a Born tensor is that of the atom at its site's listed position, with a row for each direction of the field. An element's sites are numbered in the structure's order.", "The listed frequencies are harmonic, at Γ and transverse, with each degenerate set given once. Stability away from Γ wasn't calculated.", "The static permittivity is for a cell that keeps its shape, so it leaves out any part from a piezoelectric strain.", "The remaining notes are on the crystal's structure and ground state.", "In our tests on oxides, the gap in r²SCAN with a U missed measured ones by 0.5 eV on average, and was about as often too wide as too narrow.", "r²SCAN+U can choose the wrong magnetic order, or give one to a crystal that really has none."], "caution": "Some of these results are doubtful; see the notes after them.", "structure": {"cell": {"a": 6.196, "b": 6.195, "c": 7.379, "alpha": 88.66, "beta": 65.09, "gamma": 82.62}, "sites": [["Ca", "1a", -0.0045, 0.0103, 0.0058], ["Mn", "1a", 0.2689, 0.4825, 0.1662], ["Mn", "1a", 0.591, 0.1831, 0.6934], ["P", "1a", 0.1314, 0.2227, 0.5827], ["P", "1a", 0.3763, 0.9732, 0.1918], ["P", "1a", 0.4753, 0.6935, 0.6807], ["P", "1a", 0.719, 0.4515, 0.2829], ["O", "1a", 0.1263, 0.4253, 0.4704], ["O", "1a", 0.2119, 0.7594, 0.7669], ["O", "1a", 0.2372, 0.7971, 0.1652], ["O", "1a", 0.265, 0.0243, 0.425], ["O", "1a", 0.2658, 0.2171, 0.717], ["O", "1a", 0.2989, 0.1729, 0.0912], ["O", "1a", 0.5457, 0.4856, 0.773], ["O", "1a", 0.568, 0.6361, 0.4466], ["O", "1a", 0.5873, 0.4378, 0.1497], ["O", "1a", 0.6197, 0.8733, 0.6885], ["O", "1a", 0.6377, 0.9122, 0.116], ["O", "1a", 0.7423, 0.2365, 0.3805], ["O", "1a", 0.8871, 0.1578, 0.7249], ["O", "1a", 0.9655, 0.5189, 0.1511]], "relaxed_in": "r²SCAN+U (U = 1.7 eV on Mn)", "starting_structure": "a calculated one from the Materials Project"}, "values": {"static_permittivity": 7.53, "electronic_permittivity": 3.04, "ionic_permittivity": 4.48, "refractive_index": 1.74, "principal_refractive_indices": [1.64, 1.776, 1.815], "birefringence": 0.175, "reflectance_below_the_gap": 0.074, "electronic_polarisability_Å3_per_formula_unit": 24.6, "static_permittivity_tensor": [[7.33, 0.18, 0.11], [0.18, 7.71, -0.34], [0.11, -0.34, 7.54]], "electronic_permittivity_tensor": [[3.27, 0.05, -0.01], [0.05, 3.18, 0], [-0.01, 0, 2.69]], "born_charges_e": [{"site": "Ca", "mean": 2.61, "tensor": [[2.81, -0.15, -0.25], [-0.14, 2.28, 0.1], [-0.16, 0.06, 2.73]]}, {"site": "Mn1", "mean": 3.49, "tensor": [[4.08, -0.02, 0.03], [0.14, 3.74, -0.17], [-0.01, -0.1, 2.66]]}, {"site": "Mn2", "mean": 3.45, "tensor": [[3.92, 0.16, 0.03], [0.32, 3.94, 0.01], [-0.05, -0.01, 2.48]]}, {"site": "P1", "mean": 3.94, "tensor": [[4.6, 0.27, -0.1], [-0.22, 3.28, -0.07], [0.08, -0.14, 3.94]]}, {"site": "P2", "mean": 3.79, "tensor": [[3.49, 0.03, -0.01], [0.58, 4.44, 0.22], [0, 0.14, 3.43]]}, {"site": "P3", "mean": 3.98, "tensor": [[2.98, 0.22, -0.11], [0.53, 5.41, 0.1], [-0.15, 0.2, 3.54]]}, {"site": "P4", "mean": 4.07, "tensor": [[5.19, 0.57, -0.04], [-0.25, 3.42, 0.08], [-0.06, 0.05, 3.59]]}, {"site": "O1", "mean": -1.53, "tensor": [[-1.19, 0.01, -0.01], [0.12, -1.56, 0.68], [-0.11, 0.64, -1.85]]}, {"site": "O2", "mean": -1.58, "tensor": [[-1.52, 0.35, 0.42], [0.29, -1.69, -0.31], [0.48, -0.36, -1.52]]}, {"site": "O3", "mean": -1.9, "tensor": [[-1.5, -0.62, -0.16], [-0.98, -3.19, -0.11], [-0.18, 0.04, -1.01]]}, {"site": "O4", "mean": -1.76, "tensor": [[-0.96, 0.1, 0.01], [0.09, -1.64, -0.95], [0, -0.85, -2.69]]}, {"site": "O5", "mean": -1.93, "tensor": [[-3.31, 0.15, -0.76], [-0.04, -0.92, 0.17], [-0.57, 0.22, -1.55]]}, {"site": "O6", "mean": -1.89, "tensor": [[-1.22, 0.09, -0.19], [0.22, -2.93, 0.29], [-0.19, 0.02, -1.52]]}, {"site": "O7", "mean": -1.96, "tensor": [[-0.85, 0.08, -0.05], [0.43, -3.56, 0.29], [-0.02, 0.07, -1.46]]}, {"site": "O8", "mean": -1.84, "tensor": [[-0.97, 0.05, -0.05], [0.1, -1.79, -1.02], [0, -0.91, -2.77]]}, {"site": "O9", "mean": -2.0, "tensor": [[-3.78, 0.17, -0.99], [0.07, -0.96, -0.01], [-0.65, 0, -1.25]]}, {"site": "O10", "mean": -1.88, "tensor": [[-1.3, -0.78, 0.02], [-1.34, -3.4, -0.13], [0.02, -0.09, -0.93]]}, {"site": "O11", "mean": -1.6, "tensor": [[-2.32, 0.04, 0.45], [0, -1.29, 0.01], [0.52, 0.03, -1.21]]}, {"site": "O12", "mean": -1.63, "tensor": [[-1.34, -0.01, 0.07], [0.17, -1.7, 0.5], [-0.05, 0.42, -1.86]]}, {"site": "O13", "mean": -1.91, "tensor": [[-3.35, -0.26, 0.67], [-0.02, -0.86, 0.23], [0.45, 0.34, -1.53]]}, {"site": "O14", "mean": -1.9, "tensor": [[-3.46, -0.42, 1.02], [-0.07, -1.01, 0.1], [0.62, 0.23, -1.23]]}], "infrared_active_frequencies_cm-1": [74, 101, 112, 114, 124, 148, 154, 164, 173, 176, 183, 186, 204, 209, 216, 233, 234, 257, 289, 290, 317, 327, 340, 342, 357, 374, 393, 397, 412, 421, 432, 451, 496, 503, 517, 525, 527, 544, 547, 565, 574, 588, 606, 622, 722, 748, 934, 956, 990, 996, 1007, 1011, 1034, 1052, 1061, 1077, 1111, 1192, 1213, 1260], "permittivity_that_each_adds": [0.14, 0.08, 0.28, 0.04, 0.03, 0.03, 0.05, 0.04, 0.33, 0.2, 0.01, 0.17, 0.0, 0.06, 0.04, 0.2, 0.21, 0.1, 0.15, 0.07, 0.04, 0.0, 0.13, 0.05, 0.02, 0.01, 0.0, 0.02, 0.17, 0.23, 0.16, 0.1, 0.02, 0.04, 0.21, 0.01, 0.01, 0.03, 0.03, 0.02, 0.03, 0.04, 0.03, 0.02, 0.02, 0.0, 0.01, 0.07, 0.09, 0.2, 0.13, 0.14, 0.02, 0.02, 0.02, 0.01, 0.02, 0.05, 0.02, 0.03], "other_optical_frequencies_cm-1": [], "highest_polar_longitudinal_frequency_cm-1": 1298}, "ground_state": {"method": "r²SCAN+U", "program": "dft", "energy_above_hull_meV_per_atom": 27, "magnetic_order": "ferrimagnetic"}, "notes_on_the_results": {"notes": ["Of the 4.48 that the ions add to the mean permittivity, 0.33 comes from the vibration at 173 cm⁻¹ (kinetic energy 41% O, 20% Mn, 20% Ca and 19% P). The lowest vibration that adds 0.1 or more is at 74 cm⁻¹ (68% O, 16% Mn and 12% P), and adds 0.14. The polar vibrations' mean frequency, weighted by what each adds and taken over inverse squares, is 202 cm⁻¹.", "The lowest optical vibration's kinetic energy is 68% O, 16% Mn and 12% P, and the highest one's 61% O and 39% P.", "Where the gap without exact exchange is narrow or closed, as it is here, HSE06's electronic permittivity can be far off.", "For comparison, the crystal was relaxed again and calculated wholly in PBEsol, with a U of 3.9 eV on Mn. Its volume there is 1.1% larger. Its gap on the k-mesh is then 1.05 eV. That gives a mean electronic permittivity of 3.70 and a static one of 8.28, with the lowest vibration at 65 cm⁻¹. That relaxation, and any run in PBEsol with phonons or Berry phases, count in this record's times, but not in its values.", "The remaining notes are on the crystal's structure and ground state.", "Its opposed Mn moments are equal, as in an antiferromagnet, and it counts as ferrimagnetic only because no symmetry relates their sites."]}, "run_times": {"this_property": ["r²SCAN+U finite-difference Γ-point phonons with their ground state (21 atoms, 75 k-points, spin-polarised): 39 min on 16 vCPUs (Intel Xeon).", "r²SCAN+U single point with Berry-phase polarisation, 127 runs (21 atoms, 100 k-points, spin-polarised): 17 to 83 s each on 16 vCPUs, summing to 65 min.", "HSE06 single point (21 atoms, 3×3×3 k-mesh, spin-polarised): 4.7 min on 16 vCPUs (Intel Xeon).", "HSE06 DFPT permittivity and Born charges with their ground state (21 atoms, 3×3×3 k-mesh, further k-points of its own for the field's response, spin-polarised): 8.1 min on 32 vCPUs (Intel Xeon).", "PBEsol+U single point, 4 runs (21 atoms, spin-polarised): from 23 s (3×3×3 k-mesh, light settings) to 37 s (36 k-points) on 4 vCPUs (Intel Xeon), summing to 1.9 min.", "PBEsol+U single point (21 atoms, 168 k-points, spin-polarised): 34 s on 16 vCPUs (Intel Xeon).", "PBEsol+U search for the lowest filling of the orbitals, 2 runs (21 atoms, 12 k-points, spin-polarised, light settings): 17 to 29 s each on 4 vCPUs (Intel Xeon).", "PBEsol+U relaxation (21 atoms, 36 k-points, spin-polarised, 8 steps): 32 s on 16 vCPUs (Intel Xeon).", "PBEsol+U single point with band energies, 2 runs (21 atoms, 168 k-points, spin-polarised): 51 s (bands at 156 k-points) and 65 s (bands at 22 k-points) on 16 vCPUs (Intel Xeon).", "PBEsol+U DFPT Γ-point phonons, permittivity and Born charges with their ground state (21 atoms, 100 k-points, further k-points of its own for the field's response, spin-polarised): 6.2 min on 16 vCPUs (Intel Xeon).", "Together these used 36 vCPU-hours."]}}